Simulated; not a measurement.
{"formula": "CsTmCdTe3", "space_group": "Cmcm", "property": "the gap in a hybrid that is tuned to an exact condition in this crystal", "method": {"name": "an optimally tuned hybrid, starting from the crystal as relaxed in r²SCAN+rVV10", "program": "Our DFT code; Quantum ESPRESSO 7.5 and the patched development version 8.0dev_s227 for the tuning; Wannier90 4.0.3", "run_in": "an optimally tuned hybrid", "in_general": "It is a PBE-based variant of Wing et al.'s hybrid (arXiv:2012.03278). Exact exchange has a share 1/ε∞ at long range. At short range it is tuned until removing an electron from a valence Wannier function costs its level's depth. Elements beyond Ni bring spin–orbit coupling. On 16 simple solids' measured cells, ours missed measured gaps by 0.13 eV on average, 0.4 at worst, allowing for omitted zero-point motion. Quantum ESPRESSO gives the energies, Wannier90 the function, pydefect the images' term and our DFT code the bands. Our own scripts find the share and the function's level and spread, and take spin–orbit coupling and off-mesh edges from a simpler hybrid.", "caveats": ["With r²SCAN's permittivity in place of a hybrid's, this version's gaps lay 0.1 eV under the published method's on average in 16 solids, and 0.3 eV under at most.", "Our PAW files hold the 4f electrons of Tm in the core, as those of a trivalent ion, so its 4f moments and levels are left out unless a method treats that shell by name."]}, "notes": ["The crystal as relaxed in r²SCAN+rVV10 was calculated, with no atom moved, in a hybrid based on PBE whose share of exact exchange changes smoothly with the distance between electrons, from one value to another, and is half-way at 1.3 Å. That distance, set by a range parameter of 0.2 per bohr, is held fixed. Quantum ESPRESSO and Wannier90 tuned the share, and our DFT code gave the bands.", "The share at short range was tuned on a Wannier function of the topmost isolated valence bands (9 per formula unit), the one whose mean level was highest in a first trial. Its centre is at Te, and its spread is 3.19 Å².", "The 4f electrons of Tm are held in the core, so this is the gap between the other bands, and any 4f level inside it is missed. The hybrid's stated error wasn't measured on such crystals.", "Our DFT code can't include spin–orbit coupling with that core, and with Te present the coupling may narrow the gap, by anything from next to nothing to some tenths of an eV or more."], "structure": {"cell": {"a": 4.453, "b": 16.736, "c": 11.683}, "sites": [["Cs", "4c", 0, 0.2509, 0.25], ["Tm", "4a", 0, 0, 0], ["Cd", "4c", 0, 0.5418, 0.25], ["Te", "4c", 0, 0.9363, 0.25], ["Te", "8f", 0, 0.3766, 0.5427]], "relaxed_in": "r²SCAN+rVV10", "starting_structure": "a measured one from the Crystallography Open Database"}, "values": {"band_gap_by_the_optimally_tuned_hybrid_in_eV": 2.76, "excess_of_the_least_direct_gap_over_the_band_gap_by_the_optimally_tuned_hybrid_in_eV": 0.08, "tuned_share_of_exact_exchange_at_short_range_in_%": 37.8, "spread_of_the_Wannier_function_that_it's_tuned_on_in_Å²": 3.19}, "notes_on_the_results": {"notes": ["At long range the share is 16.5%, the inverse of the electronic permittivity, which by perturbation theory in r²SCAN is 6.06, the mean of the principal values 4.82, 6.55 and 6.81.", "In exact theory, taking an electron out of the highest filled level costs just that level's depth. A solid's bands are too spread out to show whether a hybrid obeys this, so it is asked of the function. In a cell of 36 atoms, with 0.32 eV added for the hole's periodic images, taking the electron out cost 0.15 eV more than the depth at a share of 27%, and 0.02 eV more than the depth at a share of 36%. A straight line through those gives the tuned share, 37.8%. An error of a tenth in the images' term would move that by 2.4 points.", "Band gap in the tuned hybrid, without spin–orbit coupling: 2.76 eV, indirect, from Γ to the zone-boundary point k = (0, 1, 0). The least direct gap is 2.84 eV, at Γ. Here k is in the reciprocal axes of the conventional cell."]}, "run_times": {"this_calculation": ["Our DFT code, r²SCAN DFPT permittivity and Born charges with their ground state (12 atoms, 48 k-points, 256-point k-mesh for the field's response in a reduced basis): 3.6 min on 16 vCPUs (AMD EPYC).", "pydefect, image-charge correction: 2 s on 4 vCPUs (AMD EPYC).", "Our DFT code, PBE-based global hybrid single point with band energies (12 atoms, 24 k-points, bands at 3 k-points): 5.0 min on 16 vCPUs (Intel Xeon).", "Our DFT code, range-separated hybrid single point (12 atoms, 24 k-points): 3.7 min on 16 vCPUs (Intel Xeon)."]}}